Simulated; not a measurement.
{"formula": "IrTe6Br3", "space_group": "R-3c", "property": "lattice thermal conductivity", "of": {"temperature_K": 300}, "method": {"name": "the phonons' Boltzmann equation with three-phonon, four-phonon and isotope scattering, and wave-like tunnelling between branches, on forces from r²SCAN+rVV10", "program": "The DFT code, phono3py 4.13 and FourPhonon 1.3, with our own scripts for the force constants", "known_error": "In our test of r²SCAN+rVV10 near 300 K on 14 crystals of layers or chains, and none of molecules, it was typically a factor of 1.4 from the measured value, and mostly too high."}, "notes": ["The crystal is taken as perfectly ordered, and any mixing of its elements on one kind of site, as in a solid solution, would usually lower the conductivity, and greatly if their masses differ widely.", "The conductivity is a mean over directions, for the perfect lattice as it is at 0 K, whether or not that survives to this temperature.", "The force constants were fitted to the forces in 70 randomly displaced supercells, with Born charges found by perturbation theory with r²SCAN.", "Across weak bonds the value is the least sure: in three layered crystals, other random supercells moved it by 11 to 24%, and the ratio of the best direction to the worst by up to 37%.", "The strongest bonds set the cubic forces' share, which says little of a loosely held atom.", "The carriers' medians are weighted by the heat that each mode carries, and that of the free path needn't be the product of the other two. These medians follow whichever modes still carry the heat, so more scattering can raise them.", "The carriers' speed along a direction is only its part that way, and the figures that name no direction are of the mean.", "Branches are counted from the lowest at each wavevector.", "The phonons' mesh has 525 wavevectors, and a listed mode's share of the heat is that of all its equivalent wavevectors together. The modes nearest Γ also stand for the longer waves that the mesh misses, so their shares, and those of the lowest frequencies, depend on the mesh.", "Tunnelling between branches is in the conductivity, and is left out of the shares of the heat and of the medians.", "Wavevectors q are in the reciprocal axes of the conventional cell. After ≡ comes the shortest equivalent one.", "The values leave out spin–orbit coupling.", "The remaining notes are on the crystal's structure and ground state.", "In our tests on compounds of Rh, Ir, Pd, Pt or Au with oxygen or a halogen, the gap in r²SCAN+rVV10 was typically 30 to 50% narrower than HSE06's, which may itself be too wide.", "With spin–orbit coupling a gap in r²SCAN+rVV10 is usually too narrow, so it needn't be nearer the real one than the gap without."], "caution": "The crystal's structure or ground state is in some doubt; see the notes after the results.", "structure": {"cell": {"a": 14.773, "c": 9.832}, "sites": [["Ir", "6a", 0, 0, 0.25], ["Te", "36f", 0.0746, 0.1715, 0.0951], ["Br", "18e", 0.7296, 0, 0.25]], "relaxed_in": "r²SCAN+rVV10", "starting_structure": "a calculated one from the Materials Project"}, "values": {"conductivity_W_per_m_K": 1.1, "conductivity_by_axis_W_per_m_K": {"a": 0.49, "b": 0.49, "c": 2.2}, "isotopically_pure_conductivity_W_per_m_K": 1.1, "conductivity_in_100_nm_grains_W_per_m_K": 0.88, "conductivity_by_axis_within_one_100_nm_grain_W_per_m_K": {"a": 0.37, "b": 0.37, "c": 1.9}, "frequency_below_which_heat_is_carried_in_100_nm_grains_cm-1": {"50%": 47, "90%": 106}, "percent_of_heat_by_the_lowest_three_branches_in_100_nm_grains": 41, "lattice_thermal_diffusivity_mm2_per_s": 0.81, "isochoric_heat_capacity_MJ_per_m3_K": 1.3, "heat_carriers": {"median_free_path_nm": 13, "median_speed_km_per_s": 1.4, "median_lifetime_ps": 7.9, "percent_of_heat_capacity_that_carries_half_the_heat": 2.1}, "heat_carriers_along_the_best_direction": {"median_speed_km_per_s": 1.3, "median_lifetime_ps": 5.7, "percent_of_heat_capacity_that_carries_half_the_heat": 2.3}, "heat_carriers_along_the_worst_direction": {"median_speed_km_per_s": 0.87, "median_lifetime_ps": 21, "percent_of_heat_capacity_that_carries_half_the_heat": 0.29}, "frequency_below_which_heat_is_carried_cm-1": {"50%": 31, "90%": 98}, "percent_of_heat_by_frequency_cm-1": {"0 to 20": 36, "20 to 40": 18, "40 to 60": 18, "60 to 80": 13, "80 to 100": 6, "100 to 120": 2, "120 to 140": 1, "140 to 160": 4, "over 160": 2}, "percent_of_heat_by_branch": {"1": 22, "2": 16, "3": 12, "4": 1, "5": 1, "6": 1, "7 to 60": 48}, "modes_that_carry_the_most_heat": [{"branch": 3, "at": "q = (1/5, 0, 0)", "equivalent_wavevectors": 6, "frequency_cm-1": 13, "speed_km_per_s": 2.3, "lifetime_ps": 36, "percent_of_heat": 2.9}, {"branch": 3, "at": "q = (0, 1/5, 1/7)", "equivalent_wavevectors": 6, "frequency_cm-1": 17, "speed_km_per_s": 2.7, "lifetime_ps": 27, "percent_of_heat": 2.5}, {"branch": 1, "at": "q = (1/5, 0, 0)", "equivalent_wavevectors": 6, "frequency_cm-1": 5, "speed_km_per_s": 1.1, "lifetime_ps": 130, "percent_of_heat": 2.5}, {"branch": 2, "at": "q = (1/5, 0, 0)", "equivalent_wavevectors": 6, "frequency_cm-1": 7, "speed_km_per_s": 1.5, "lifetime_ps": 58, "percent_of_heat": 2.0}, {"branch": 1, "at": "q = (0, 1/5, 1/7)", "equivalent_wavevectors": 6, "frequency_cm-1": 11, "speed_km_per_s": 1.8, "lifetime_ps": 40, "percent_of_heat": 1.6}, {"branch": 2, "at": "q = (1/5, 0, 1/7)", "equivalent_wavevectors": 6, "frequency_cm-1": 12, "speed_km_per_s": 1.7, "lifetime_ps": 44, "percent_of_heat": 1.5}, {"branch": 3, "at": "q = (1/5, 0, 1/7)", "equivalent_wavevectors": 6, "frequency_cm-1": 18, "speed_km_per_s": 2.3, "lifetime_ps": 22, "percent_of_heat": 1.5}, {"branch": 2, "at": "q = (1/5, 1/5, 1/7)", "equivalent_wavevectors": 12, "frequency_cm-1": 16, "speed_km_per_s": 1.6, "lifetime_ps": 26, "percent_of_heat": 1.4}], "heat_capacity_weighted_anharmonic_linewidth_percent_of_frequency": 2.0, "cubic_forces_at_classical_thermal_displacements_percent_of_harmonic": 16, "four_phonon_percent_of_heat_carrying_phonons_scattering": 14, "tunnelling_percent_of_conductivity": 11}, "ground_state": {"method": "r²SCAN+rVV10", "program": "dft", "energy_above_hull_meV_per_atom": 0, "magnetic_order": "none"}, "notes_on_the_results": {"notes": ["The conductivity would be 24% higher without four-phonon scattering, and 1% lower in the relaxation-time approximation.", "Our own correction for the longest sound waves, which phono3py's mesh samples poorly, gives 7% of the conductivity.", "The grains' walls are taken to scatter every phonon. The conductivity in grains includes 0.12 W/(m K) of tunnelling, which was calculated again with the walls' scattering added to the modes' widths. The values by axis within one grain include tunnelling.", "Tunnelling isn't calculated again for the mean values without four-phonon scattering and with one isotope of each element, but is held at 0.12 W/(m K).", "By the fitted force constants, the lowest optical mode at Γ is 22 cm⁻¹, moving the atoms mostly perpendicular to c, with 52% of its kinetic energy on Br and 48% on Te; and the lowest mode of the waves that double the cell, at q = (0, 1/2, 1) ≡ (1/2, 1/2, 0), is 13 cm⁻¹, with 70% of its kinetic energy on Te, 18% on Ir and 12% on Br. Under 40 cm⁻¹ the fit can be off by tens of cm⁻¹, and can hide a weak instability. A mode can be low because its atoms are heavy, so these shares needn't show which atom is held most loosely.", "A separate calculation of its harmonic spectrum, by frozen waves, found no imaginary mode at its own wavevectors.", "The remaining notes are on the crystal's structure and ground state.", "The ground state's band edges weren't searched for again with spin–orbit coupling, so its gap with that may be too wide."]}, "run_times": {"this_property": ["Drawing of randomly displaced supercells: 2 s on 4 vCPUs (AMD EPYC).", "r²SCAN+rVV10 single point, 74 runs: from 14 s (60 atoms, 4 k-points) to 78 s (100 atoms, 12 k-points) on 16 vCPUs (AMD EPYC), summing to 35 min.", "r²SCAN DFPT permittivity and Born charges with their ground state (20 atoms, 54 k-points, further k-points of its own for the field's response): 92 s on 16 vCPUs (AMD EPYC).", "phono3py and FourPhonon, phonon Boltzmann transport with three-phonon scattering and randomly sampled four-phonon processes, after a fit of force constants to given forces (20 atoms, 525 three-phonon q-points): 6.6 min on 16 vCPUs (AMD EPYC).", "Together these used 12 vCPU-hours."]}}